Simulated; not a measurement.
{"formula": "Cs5H3I2", "space_group": "C2/m", "property": "effective masses", "method": {"name": "r²SCAN+rVV10 without spin–orbit coupling or phonons, as the bare bands' conductivity masses, averaged over each edge's carriers at 300 K", "program": "The DFT code and BoltzTraP2 26.3.1", "known_error": "We have no test on bands as narrow as its holes', whose masses depend strongly on the functional, and whose real carriers often hop as small polarons, while in our tests the electrons' masses of 12 semiconductors were 8% off HSE06's."}, "notes": ["A carrier's mass is the harmonic mean over directions.", "The distance to the next band is the least at one k-point, among the states within 0.1 eV of the edge.", "Coordinates of k are in the reciprocal axes of the conventional cell.", "The remaining notes are on the crystal's structure and ground state.", "The gap in r²SCAN+rVV10 is typically 20 to 30% too narrow, by our tests."], "structure": {"cell": {"a": 16.817, "b": 4.979, "c": 11.987, "beta": 124.36}, "sites": [["Cs", "2a", 0, 0, 0], ["Cs", "4i", 0.0729, 0, 0.4072], ["Cs", "4i", 0.3109, 0, 0.1783], ["H", "2d", 0, 0.5, 0.5], ["H", "4i", 0.1168, 0, 0.878], ["I", "4i", 0.3256, 0, 0.7306]], "relaxed_in": "r²SCAN+rVV10", "starting_structure": "a calculated one from the Alexandria database"}, "values": {"electron_mass_mₑ": 0.95, "electron_masses_by_direction_mₑ": {"along b": 0.68, "at 3° from c": 0.8, "at 3° from the normal to the bc plane": 2.3}, "electron_density_of_states_mass_mₑ": 1.6, "effective_density_of_conduction_states_at_300_K_per_cm3": 5.1e+19, "conduction_bottom_at": "zone-boundary point k = (0.5, 0.5, 0)", "distance_to_the_next_conduction_band_eV": 0.11, "hole_mass_mₑ": 5.8, "hole_masses_by_direction_mₑ": {"along b": 3.3, "at 10° from the normal to the bc plane": 5.4, "at 10° from c": 44}, "hole_density_of_states_mass_mₑ": 6.2, "effective_density_of_valence_states_at_300_K_per_cm3": 3.9e+20, "valence_top_at": "zone-boundary point k = (0.5, 0.5, 0)", "distance_to_the_next_valence_band_eV": 0.19}, "ground_state": {"method": "r²SCAN+rVV10", "program": "dft", "energy_above_hull_meV_per_atom": 35, "magnetic_order": "none"}, "run_times": {"this_property": ["r²SCAN+rVV10 single point with band energies, 5 runs (10 atoms, 24 k-points): from 8 s (bands at 40 k-points) to 26 s (bands at 320 k-points) on 16 vCPUs (Intel Xeon), summing to 95 s.", "BoltzTraP2, band interpolation and Boltzmann transport (10 atoms, 5 bands, 534 irreducible k-points): 7 s on 4 vCPUs (Intel Xeon).", "Together these used 26 vCPU-minutes."]}}